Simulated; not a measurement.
{"formula": "HfZrPd2Sn2", "space_group": "Pm", "property": "effective masses", "method": {"name": "r²SCAN without spin–orbit coupling or phonons, as the bare bands' conductivity masses, averaged over each edge's carriers at 300 K", "program": "The DFT code and BoltzTraP2 26.3.1", "known_error": "In our tests against HSE06 with spin–orbit coupling, r²SCAN's mean masses were 8% off for the electrons of 12 semiconductors and 13% off for the holes of nine, which were mostly too light."}, "notes": ["A carrier's mass is the harmonic mean over directions.", "The distance to the next band is the least at one k-point, among the states within 0.1 eV of the edge.", "Spin–orbit coupling on its heavy atoms can change the masses markedly.", "Spin–orbit coupling splits a degenerate valence top, and can make the holes' density-of-states mass lighter.", "Coordinates of k are in the reciprocal axes of the conventional cell.", "The remaining notes are on the crystal's structure and ground state.", "In an intermetallic compound, boride, carbide or silicide of a transition metal, the gap in r²SCAN can be too wide as well as too narrow."], "values": {"electron_mass_mₑ": 0.57, "electron_masses_by_direction_mₑ": {"along b": 0.56, "at 19° from the normal to the bc plane": 0.57, "at 19° from c": 0.58}, "electron_density_of_states_mass_mₑ": 1.5, "effective_density_of_conduction_states_at_300_K_per_cm3": 4.6e+19, "conduction_bottom_at": "zone-boundary point k = (0, 0.5, 0.5)", "distance_to_the_next_conduction_band_eV": 0.0, "hole_mass_mₑ": 0.71, "hole_masses_by_direction_mₑ": {"along b": 0.7, "at 17° from [10−1]": 0.71, "at 6° from [101]": 0.73}, "hole_density_of_states_mass_mₑ": 2.4, "effective_density_of_valence_states_at_300_K_per_cm3": 9.4e+19, "valence_top_at": "Γ", "distance_to_the_next_valence_band_eV": 0.0}, "structure": {"cell": {"a": 8.967, "b": 4.483, "c": 13.45, "beta": 109.47}, "sites": [["Hf", "1a", 0, 0, 0], ["Hf", "1a", 0.2501, 0, 0.5003], ["Hf", "1a", 0.4999, 0, 0], ["Hf", "1b", 0.1252, 0.5, 0.7503], ["Zr", "1a", 0.75, 0, 0.5003], ["Zr", "1b", 0.375, 0.5, 0.25], ["Zr", "1b", 0.6251, 0.5, 0.7503], ["Zr", "1b", 0.875, 0.5, 0.25], ["Pd", "1a", 0.1877, 0, 0.8751], ["Pd", "1a", 0.4364, 0, 0.3758], ["Pd", "1a", 0.6879, 0, 0.8764], ["Pd", "1a", 0.9392, 0, 0.3757], ["Pd", "1b", 0.062, 0.5, 0.1236], ["Pd", "1b", 0.3111, 0.5, 0.625], ["Pd", "1b", 0.5615, 0.5, 0.1237], ["Pd", "1b", 0.8144, 0.5, 0.6262], ["Sn", "1a", 0.1247, 0, 0.2495], ["Sn", "1a", 0.3745, 0, 0.7502], ["Sn", "1a", 0.6248, 0, 0.2498], ["Sn", "1a", 0.8761, 0, 0.751], ["Sn", "1b", 0.0008, 0.5, 0.5005], ["Sn", "1b", 0.2496, 0.5, 0.9993], ["Sn", "1b", 0.4997, 0.5, 0.5007], ["Sn", "1b", 0.75, 0.5, 0.0001]], "relaxed_in": "r²SCAN", "starting_structure": "a calculated one from the Open Quantum Materials Database"}, "ground_state": {"method": "r²SCAN", "program": "dft", "energy_above_hull_meV_per_atom": 0, "magnetic_order": "none"}, "notes_on_the_results": {"notes": ["The conduction band comes within 0.02 eV of its bottom at Γ too.", "Two bands meet at the conduction bottom, to within 5 meV.", "Three bands meet at the valence top, to within 5 meV."]}, "run_times": {"this_property": ["r²SCAN single point with band energies, 6 runs (24 atoms, 48 k-points): from 38 s (bands at 39 k-points) to 4.2 min (bands at 320 k-points) on 16 vCPUs (AMD EPYC), summing to 15 min.", "BoltzTraP2, band interpolation and Boltzmann transport (24 atoms, 8 bands, 799 irreducible k-points): 27 s on 4 vCPUs (AMD EPYC).", "Together these used 4.1 vCPU-hours."]}}